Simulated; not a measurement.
{"formula": "BiO(IO3)", "space_group": "Pca2_1", "property": "relaxed structure and ground state", "method": {"name": "LDA", "program": "dft", "in_general": "The crystal is relaxed with density functional theory in a plane-wave PAW code, using LDA, the local density approximation, with spin. DFT starts from a learned potential's guess (PET-MAD or PET-OMat) where that lies near the starting structure, and from the starting structure too where the guess goes far. A few collinear magnetic orders are tried wherever a moment survives, and the relaxation keeps the starting symmetry unless such an order lowers it. All this is at 0 K, for perfectly ordered crystals, without zero-point energy, spin–orbit coupling, a Hubbard U or long-range dispersion forces.", "caveats": ["Spin–orbit coupling, which is left out, may narrow this gap. In our tests on 266 insulators with bismuth, pooled over methods from PBE and r²SCAN to hybrids and G₀W₀, it took 0.45 eV off the gap in the median, and up to 1.7.", "Its PAW files were made for PBE, and in tests two programs' LDA formation energies typically differed by 0.01 eV per atom, and by 0.02 in oxides."]}, "values": {"volume_Å3_per_atom": 14.03, "density_g_per_cm3": 7.89, "formation_energy_eV_per_atom": -1.059, "band_gap_eV": 2.18, "least_direct_gap_eV": 2.44, "magnetic_order": "none"}, "structure": {"cell": {"a": 5.519, "b": 10.875, "c": 5.611}, "sites": [["Bi", "4a", 0.0114, 0.1123, 0], ["I", "4a", -0.004, 0.3724, 0.4701], ["O", "4a", 0.1199, 0.2214, 0.3852], ["O", "4a", 0.1643, 0.7011, 0.2241], ["O", "4a", 0.2426, 0.0005, 0.7396], ["O", "4a", 0.2453, 0.4377, 0.1417]], "relaxed_in": "LDA", "starting_structure": "a measured one from the Crystallography Open Database", "before_relaxation": {"space_group": "Pca2_1", "cell": {"a": 5.658, "b": 11.039, "c": 5.748}, "sites": [["Bi", "4a", 0.0209, 0.1104, 0], ["I", "4a", 0.0023, 0.3671, 0.4755], ["O", "4a", 0.1206, 0.2196, 0.3801], ["O", "4a", 0.152, 0.7021, 0.2179], ["O", "4a", 0.2336, 0.0032, 0.7279], ["O", "4a", 0.2474, 0.4328, 0.1276]]}}, "measured": ["Measured at an unlisted temperature: a = 5.658 Å, b = 11.039 Å and c = 5.748 Å (Nguyen et al., Journal of the American Chemical Society, 2011; COD 4106584). The relaxed volume is 6.2% smaller. In the measured cell, the relaxed fractional coordinates put every atom within 0.10 Å of its measured place."], "notes_on_the_results": {"notes": ["Relaxed BiO(IO₃): space group Pca2_1, 24 atoms in the primitive cell, 14.03 Å³ per atom, 7.89 g/cm³", "Neighbours: Bi has 7 O at 2.26 to 2.73 Å [1 more O at 3.06 Å]. I has 5 O (3 at 1.84 to 1.86 and 2 at 2.41 to 2.43 Å) [IO₃ trigonal pyramid]. O1 has 1 I at 1.84 Å and 2 Bi at 2.44 and 2.54 Å. O2 has 2 I at 1.86 and 2.43 Å (131° apart) and 1 Bi at 2.73 Å. O3 has 4 Bi at 2.26 to 2.42 Å. O4 has 2 I at 1.86 and 2.41 Å (136° apart). The shortest Bi–Bi distance is 3.68 Å.", "The strongest bonds, judged by their lengths, form layers, and the shortest contact between those is I–O at 2.64 Å.", "Formation energy: −1.059 eV per atom, from rhombohedral Bi (space group R-3m), solid I₂ (space group Cmce) and O₂ molecules.", "Magnetism: no moments survive from a start with parallel spins.", "Band gap (LDA): 2.18 eV, indirect, from a point near k = (0.39, 0.5, 0) to the zone-boundary point k = (0, 0.5, 0). The least direct gap is 2.44 eV, at a point near k = (0.06, 0.5, 0). Spin–orbit coupling, which is left out, may narrow this gap. In our tests on 266 insulators with bismuth, pooled over methods from PBE and r²SCAN to hybrids and G₀W₀, it took 0.45 eV off the gap in the median, and up to 1.7. Here k is in the reciprocal axes of the conventional cell."]}, "run_times": {"this_calculation": ["LDA single point (24 atoms, 36 k-points, spin-polarised): 23 s on 4 vCPUs (AMD EPYC).", "LDA relaxation (24 atoms, 36 k-points, 9 steps): 42 s on 4 vCPUs (AMD EPYC).", "LDA relaxation (24 atoms, 144 k-points, 2 steps): 15 s on 16 vCPUs (AMD EPYC).", "LDA single point with band energies (24 atoms, 36 k-points, bands at 74 k-points): 17 s on 16 vCPUs (AMD EPYC).", "LDA single point with band energies, 2 runs (24 atoms, 36 k-points): 18 s (bands at 24 k-points) and 21 s (bands at 28 k-points) on 4 vCPUs (AMD EPYC).", "Together these used 15 vCPU-minutes."]}}